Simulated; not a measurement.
{"formula": "BaInSi", "space_group": "P6_3/mmc", "property": "electric field gradients and quadrupole couplings", "method": {"name": "r²SCAN", "program": "dft", "known_error": "In our tests on 74 crystals, 83 quadrupole couplings of various elements lay typically 10% from the measured ones, and within 25% four times in five, though small ones can be far off."}, "notes": ["The gradients are for atoms at rest. Vzz is the tensor's principal value of largest size. A coupling is the size of eQVzz/h, for the isotope's tabulated quadrupole moment Q (Stone, IAEA, INDC(NDS)-0833, 2021). A site's number counts its element's sites in the structure's order.", "Spin–orbit coupling is left out, which can move the gradients at and beside In. In our tests it moved some heavy elements' by next to nothing, and Bi's in Bi₂Se₃ by over half."], "caution": "Some of these results are doubtful; see the notes after them.", "values": {"sites": {"Ba1": {"Vzz_1e21_V_per_m2": 1.39, "asymmetry": 0.0, "isotope": "137Ba", "quadrupole_coupling_size_MHz": 7.96, "highest_NQR_line_MHz": 3.98}, "Ba2": {"Vzz_1e21_V_per_m2": 3.06, "asymmetry": 0.0, "isotope": "137Ba", "quadrupole_coupling_size_MHz": 17.5, "highest_NQR_line_MHz": 8.74}, "In": {"Vzz_1e21_V_per_m2": 1.94, "asymmetry": 0.0, "Vzz_axis": "along c", "isotope": "115In", "quadrupole_coupling_size_MHz": 36.2, "highest_NQR_line_MHz": 6.04}, "Si": {"Vzz_1e21_V_per_m2": -1.15, "asymmetry": 0.0}}}, "structure": {"cell": {"a": 4.524, "c": 20.754}, "sites": [["Ba", "2a", 0, 0, 0], ["Ba", "2b", 0, 0, 0.25], ["In", "4f", "1/3", "2/3", 0.136], ["Si", "4f", "1/3", "2/3", 0.6112]], "relaxed_in": "r²SCAN", "starting_structure": "a calculated one from the Alexandria database"}, "ground_state": {"method": "r²SCAN", "program": "dft", "energy_above_hull_meV_per_atom": 70, "magnetic_order": "none"}, "notes_on_the_results": {"notes": ["At In, a coarser mesh of k-points changes the gradient by 6%.", "By Löwdin's projections, In's p orbital along the axis of Vzz holds 0.78 electrons, and the two across it 0.68 each on average. These counts move charge from anions to cations, so they compare only between sites with like neighbours, and to about 0.03 electron. In our tests an imbalance of under 0.2 electron followed the gradient poorly.", "At Ba1, Ba2 and Si, a coarser mesh of k-points may change the gradient by up to a quarter, or by 0.04 × 10²¹ V/m² where it is small."]}, "run_times": {"this_property": ["r²SCAN single point with electric field gradients (12 atoms, 588 k-points): 11 s on 16 vCPUs (Intel Xeon).", "r²SCAN single point with electric field gradients (12 atoms, 363 k-points): 25 s on 4 vCPUs (Intel Xeon).", "r²SCAN single point (12 atoms, 363 k-points): 38 s on 4 vCPUs (Intel Xeon).", "Together these used 7.1 vCPU-minutes."]}}